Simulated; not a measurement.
{"material": "amorphous Ga₀.₆Si₀.₄O₁.₂₄N₀.₃₁ on 4H-SiC", "family": "amorphous insulators on GaN and silicon carbide", "design": {"channel": "4H-SiC", "host": "Ga", "guest": "Si", "share": 0.4, "nitrogen": 0.2}, "what": "one cell of amorphous Ga₀.₆Si₀.₄O₁.₂₄N₀.₃₁", "formula": "Ga29N15O59Si19", "method": "Quenched from the melt with the learned potential PET-MAD, which also gave the vibrations, and relaxed with its cell in r²SCAN (our DFT code). The gap with vibrations is from one snapshot, so its difference from the gap at rest is noisy. A gap is at Γ. It passes over one filled level for every 20 anions, and up to as many empty ones that are spread over fewer than ten atoms. The optical permittivity is from r²SCAN in VASP.", "check_against_measurements": {"summary": "Barriers for holes were compared with 18 photoemission values from three groups, mostly of simple oxides on GaN. A change of insulator within one group's values was 0.63 eV off, against 1.03 eV for predicting no change, but among the metal oxides alone it was hardly better than predicting no change. Barriers for electrons failed the same check (1.6 eV off, no better than no change), and oxynitrides, the interface's own dipole and the other properties are unchecked.", "properties": {"barrier for holes": {"bar": "missed, with an error in a change of 0.63 eV, where 0.5 was allowed and predicting no change gives 1.03", "least_change_taken_as_resolved": "0.65 eV"}}, "failed": {"barrier for electrons": "an error in a change of 1.63 eV, against a bar of 0.50 and 1.60 for predicting no change"}}, "known_limit": "Against 12 measured cases on GaN and SiC, ten of this method's conduction edges were within about 0.8 eV, as often high as low. MgO's was about 3 eV too low, and that of an oxide of Al and Ti 1.5 eV too high. So a change in the barrier for electrons between insulators was no better than predicting none.", "caveats": ["By our own rule, a cell is partly crystallised if its cations' strongest Bragg peak is over half a perfect crystal's. Glassy ones have 0.15 to 0.4 of it, and some lie between.", "The hybrid's gaps of these glasses can miss those of real films by about 2 eV either way. Silica's is 9.9 eV against a measured 8.9 (Afanas'ev and Stesmans, 2000), and MgO's barriers on GaN are 2.3 eV for holes and 0.1 for electrons, against a measured 1.2 and 2.8 (Supardan and colleagues, 2019)."], "quench_ps": 14.1, "partly_crystallised": false, "density_g_cm3": 3.65, "optical_permittivity_zz": 3.001, "gap_ev": {"r2scan": 2.822, "hse06": 3.818, "dielectric_dependent_pbe0": 5.317, "dielectric_dependent_pbe0_with_vibrations": 5.162}, "cations": {"Ga": {"anions_around": 3.966, "median_bond_angstrom": 1.888}, "Si": {"anions_around": 4.0, "median_bond_angstrom": 1.63}}, "largest_force_left_ev_angstrom": 0.046, "structure_from_learned_potential": {"lattice_angstrom": [[11.895, 0.0, 0.0], [0.0, 11.895, 0.0], [0.0, 0.0, 11.895]], "sites_fractional": [["O", 0.27, 0.5456, 0.8113], ["O", 0.4344, 0.9143, 0.426], ["N", 0.4661, 0.5322, 0.6956], ["O", 0.6798, 0.8853, 0.0828], ["Ga", 0.7592, 0.0681, 0.5553], ["O", 0.4097, 0.3196, 0.6999], ["O", 0.943, 0.2387, 0.3209], ["Ga", 0.0429, 0.4561, 0.652], ["Ga", 0.2342, 0.7227, 0.2106], ["Si", 0.8948, 0.9737, 0.3662], ["O", 0.1356, 0.0082, 0.4584], ["O", 0.3429, 0.0372, 0.0859], ["O", 0.8396, 0.6812, 0.8281], ["Ga", 0.9789, 0.9306, 0.131], ["O", 0.0332, 0.3327, 0.7603], ["Ga", 0.5342, 0.219, 0.966], ["O", 0.8572, 0.1054, 0.8928], ["Si", 0.7689, 0.7842, 0.1122], ["O", 0.1991, 0.0582, 0.2589], ["Ga", 0.6644, 0.3337, 0.5177], ["O", 0.5241, 0.3255, 0.4478], ["O", 0.7273, 0.6677, 0.0558], ["O", 0.4427, 0.1915, 0.312], ["Ga", 0.3195, 0.4512, 0.6918], ["O", 0.0654, 0.1988, 0.5587], ["N", 0.8711, 0.6309, 0.4011], ["Ga", 0.035, 0.429, 0.8905], ["O", 0.6574, 0.3223, 0.6668], ["O", 0.4472, 0.1323, 0.5472], ["N", 0.1926, 0.4025, 0.6071], ["Ga", 0.1486, 0.651, 0.8074], ["Ga", 0.8139, 0.55, 0.021], ["O", 0.7341, 0.1964, 0.4756], ["O", 0.9812, 0.2558, 0.9977], ["Ga", 0.9873, 0.593, 0.3042], ["Si", 0.2158, 0.0489, 0.1272], ["O", 0.7848, 0.5878, 0.6223], ["N", 0.2692, 0.9564, 0.8692], ["Ga", 0.0449, 0.6377, 0.0615], ["O", 0.5647, 0.3613, 0.8866], ["Si", 0.6263, 0.9495, 0.9741], ["Si", 0.2897, 0.7844, 0.6637], ["N", 0.4905, 0.5983, 0.9674], ["O", 0.7734, 0.2309, 0.0555], ["Si", 0.2263, 0.3811, 0.4646], ["O", 0.4095, 0.1845, 0.881], ["Si", 0.1066, 0.2769, 0.0509], ["O", 0.9405, 0.7367, 0.6312], ["Ga", 0.4062, 0.1653, 0.7117], ["O", 0.4742, 0.0176, 0.7234], ["Ga", 0.0246, 0.8495, 0.6802], ["Ga", 0.9315, 0.7766, 0.9115], ["O", 0.5928, 0.0789, 0.9895], ["O", 0.352, 0.6698, 0.3096], ["O", 0.2991, 0.4884, 0.4233], ["N", 0.0937, 0.6542, 0.208], ["Ga", 0.2046, 0.9971, 0.7258], ["Ga", 0.2082, 0.843, 0.9746], ["O", 0.9258, 0.9013, 0.8179], ["O", 0.2473, 0.1507, 0.7232], ["O", 0.851, 0.8608, 0.427], ["O", 0.7959, 0.0457, 0.3099], ["O", 0.3031, 0.2698, 0.4647], ["O", 0.6958, 0.2942, 0.2551], ["Ga", 0.5472, 0.3953, 0.7333], ["Si", 0.4298, 0.2234, 0.444], ["O", 0.5304, 0.7892, 0.603], ["N", 0.0935, 0.7315, 0.9379], ["O", 0.6439, 0.9608, 0.5409], ["Si", 0.0261, 0.3397, 0.2902], ["Si", 0.6936, 0.3175, 0.12], ["O", 0.4515, 0.4649, 0.2585], ["Ga", 0.3133, 0.0882, 0.9438], ["Ga", 0.4214, 0.9008, 0.8174], ["Ga", 0.3464, 0.7961, 0.4128], ["N", 0.9035, 0.8074, 0.0655], ["O", 0.1339, 0.945, 0.0801], ["O", 0.9562, 0.4513, 0.2616], ["N", 0.547, 0.314, 0.0975], ["O", 0.1806, 0.1573, 0.0415], ["O", 0.3068, 0.9178, 0.6267], ["O", 0.8052, 0.0499, 0.6942], ["Ga", 0.4647, 0.9712, 0.5636], ["Si", 0.8837, 0.1599, 0.0125], ["O", 0.7146, 0.9375, 0.8706], ["Ga", 0.7984, 0.1991, 0.3316], ["Si", 0.4056, 0.5458, 0.3578], ["O", 0.3276, 0.7118, 0.5493], ["N", 0.3789, 0.7569, 0.7745], ["O", 0.0405, 0.5443, 0.7779], ["Si", 0.8359, 0.5317, 0.5047], ["O", 0.709, 0.4456, 0.0673], ["N", 0.9593, 0.5182, 0.0025], ["N", 0.3061, 0.7708, 0.0786], ["O", 0.1573, 0.3707, 0.9691], ["N", 0.1572, 0.7668, 0.7033], ["O", 0.7448, 0.4452, 0.456], ["O", 0.7377, 0.8001, 0.668], ["O", 0.104, 0.3029, 0.1823], ["Ga", 0.548, 0.4602, 0.0104], ["Ga", 0.4169, 0.6139, 0.8274], ["Ga", 0.445, 0.7345, 0.0268], ["Si", 0.8268, 0.6981, 0.6927], ["N", 0.0068, 0.9391, 0.2867], ["O", 0.5118, 0.87, 0.9468], ["O", 0.9198, 0.0458, 0.4867], ["O", 0.6801, 0.7454, 0.4547], ["N", 0.0616, 0.9987, 0.6674], ["O", 0.7672, 0.7702, 0.2475], ["O", 0.1176, 0.3686, 0.3877], ["Ga", 0.5095, 0.3198, 0.2593], ["Ga", 0.1419, 0.256, 0.6763], ["O", 0.9239, 0.069, 0.1001], ["O", 0.2174, 0.8427, 0.3282], ["Ga", 0.4778, 0.6435, 0.5818], ["Si", 0.7931, 0.7472, 0.3786], ["Si", 0.8248, 0.9983, 0.8152], ["Si", 0.6555, 0.8242, 0.5636], ["Si", 0.0468, 0.067, 0.5456], ["Si", 0.1392, 0.959, 0.3335], ["O", 0.5006, 0.5851, 0.4444], ["O", 0.9532, 0.4699, 0.5352]]}, "structure_after_r2scan": {"lattice_angstrom": [[11.996, 0.273, 0.006], [0.273, 11.719, 0.118], [0.006, 0.118, 12.012]], "sites_fractional": [["O", 0.2729, 0.5406, 0.8092], ["O", 0.427, 0.9184, 0.4268], ["N", 0.4646, 0.5291, 0.692], ["O", 0.6798, 0.8781, 0.0786], ["Ga", 0.7522, 0.0664, 0.5542], ["O", 0.4125, 0.3155, 0.703], ["O", 0.9433, 0.2505, 0.3278], ["Ga", 0.0471, 0.4647, 0.6484], ["Ga", 0.237, 0.7204, 0.2093], ["Si", 0.8932, 0.9792, 0.368], ["O", 0.1314, 0.0016, 0.4586], ["O", 0.3355, 0.0278, 0.0908], ["O", 0.8429, 0.6832, 0.8271], ["Ga", 0.9797, 0.9173, 0.1354], ["O", 0.0349, 0.3377, 0.7536], ["Ga", 0.5262, 0.2164, 0.9658], ["O", 0.8498, 0.107, 0.889], ["Si", 0.773, 0.7798, 0.1172], ["O", 0.185, 0.0582, 0.2572], ["Ga", 0.6682, 0.3431, 0.5242], ["O", 0.5217, 0.3363, 0.4766], ["O", 0.7336, 0.6566, 0.0793], ["O", 0.4706, 0.1946, 0.3275], ["Ga", 0.3206, 0.4497, 0.6868], ["O", 0.0702, 0.2026, 0.5491], ["N", 0.8765, 0.6376, 0.4033], ["Ga", 0.0348, 0.4325, 0.8834], ["O", 0.6706, 0.3295, 0.6727], ["O", 0.4471, 0.1332, 0.5538], ["N", 0.1952, 0.4051, 0.6006], ["Ga", 0.1524, 0.6516, 0.8076], ["Ga", 0.8214, 0.5381, 0.0379], ["O", 0.733, 0.2013, 0.4772], ["O", 0.9721, 0.2531, 0.9957], ["Ga", 0.9917, 0.5997, 0.3051], ["Si", 0.2079, 0.0403, 0.1285], ["O", 0.7987, 0.5879, 0.624], ["N", 0.2654, 0.9554, 0.8715], ["Ga", 0.0479, 0.6354, 0.0633], ["O", 0.5597, 0.3534, 0.8836], ["Si", 0.6241, 0.9439, 0.9712], ["Si", 0.288, 0.7874, 0.6628], ["N", 0.4967, 0.5967, 0.9591], ["O", 0.7699, 0.2157, 0.0611], ["Si", 0.2278, 0.3869, 0.4582], ["O", 0.4011, 0.1805, 0.8868], ["Si", 0.0959, 0.2727, 0.0478], ["O", 0.9394, 0.7474, 0.6319], ["Ga", 0.4026, 0.1612, 0.7169], ["O", 0.471, 0.0117, 0.7263], ["Ga", 0.0224, 0.8561, 0.6842], ["Ga", 0.9329, 0.7715, 0.9119], ["O", 0.5873, 0.0744, 0.9905], ["O", 0.3578, 0.6732, 0.3083], ["O", 0.2987, 0.4961, 0.421], ["N", 0.0993, 0.6527, 0.2077], ["Ga", 0.2001, 0.0004, 0.7291], ["Ga", 0.2072, 0.838, 0.9739], ["O", 0.9261, 0.9021, 0.8201], ["O", 0.246, 0.1523, 0.722], ["O", 0.8406, 0.8721, 0.4329], ["O", 0.7997, 0.0591, 0.3067], ["O", 0.3091, 0.2743, 0.455], ["O", 0.6945, 0.302, 0.2533], ["Ga", 0.5474, 0.389, 0.7309], ["Si", 0.4405, 0.232, 0.4543], ["O", 0.5279, 0.79, 0.5997], ["N", 0.0964, 0.7282, 0.938], ["O", 0.6375, 0.9637, 0.5404], ["Si", 0.0257, 0.3465, 0.2871], ["Si", 0.6921, 0.3103, 0.1177], ["O", 0.4557, 0.4644, 0.2629], ["Ga", 0.3072, 0.0842, 0.9493], ["Ga", 0.4174, 0.8973, 0.8192], ["Ga", 0.346, 0.799, 0.4103], ["N", 0.906, 0.7964, 0.0669], ["O", 0.1333, 0.9327, 0.087], ["O", 0.9543, 0.4622, 0.2541], ["N", 0.5476, 0.3112, 0.0946], ["O", 0.1708, 0.1492, 0.0401], ["O", 0.3035, 0.9232, 0.6283], ["O", 0.7994, 0.0466, 0.6919], ["Ga", 0.4571, 0.9703, 0.5644], ["Si", 0.8818, 0.1531, 0.0089], ["O", 0.7137, 0.9363, 0.8699], ["Ga", 0.8008, 0.2113, 0.3373], ["Si", 0.4089, 0.5465, 0.3603], ["O", 0.3271, 0.7156, 0.549], ["N", 0.3776, 0.7559, 0.772], ["O", 0.0442, 0.5513, 0.773], ["Si", 0.8432, 0.5345, 0.5043], ["O", 0.7117, 0.4349, 0.0558], ["N", 0.9643, 0.5206, 0.999], ["N", 0.3076, 0.7618, 0.076], ["O", 0.1508, 0.3621, 0.9646], ["N", 0.1574, 0.7703, 0.7034], ["O", 0.7524, 0.4496, 0.4595], ["O", 0.7313, 0.7975, 0.6681], ["O", 0.0945, 0.3004, 0.1775], ["Ga", 0.5516, 0.4556, 0.0021], ["Ga", 0.4171, 0.6093, 0.8237], ["Ga", 0.447, 0.7301, 0.0244], ["Si", 0.8309, 0.7008, 0.6931], ["N", 0.0025, 0.9318, 0.2907], ["O", 0.5122, 0.8658, 0.9451], ["O", 0.9205, 0.0509, 0.4856], ["O", 0.6805, 0.7476, 0.4547], ["N", 0.0587, 0.0065, 0.6687], ["O", 0.7749, 0.7847, 0.2515], ["O", 0.1227, 0.3785, 0.3763], ["Ga", 0.5131, 0.3185, 0.252], ["Ga", 0.1408, 0.2582, 0.6672], ["O", 0.9299, 0.0579, 0.0916], ["O", 0.2166, 0.841, 0.3255], ["Ga", 0.4768, 0.6436, 0.5809], ["Si", 0.794, 0.7559, 0.3821], ["Si", 0.8204, 0.9986, 0.8146], ["Si", 0.6518, 0.8247, 0.563], ["Si", 0.0458, 0.0703, 0.5432], ["Si", 0.1329, 0.9565, 0.3341], ["O", 0.5016, 0.5847, 0.4456], ["O", 0.9629, 0.4695, 0.5285]]}, "run_times": ["r²SCAN and HSE06 on the channel's crystal in our DFT code (8 atoms): 8 s on 16 vCPUs (Intel Xeon).", "melt, quench and vibrations of the glass with PET-MAD, 6 runs (122 atoms): 2,170 to 2,430 s each on 4 vCPUs (AMD EPYC).", "r²SCAN relaxation of the glass in our DFT code, 6 runs (122 atoms): 213 to 1,553 s each on 16 vCPUs (AMD EPYC, Intel Xeon).", "levels of the glass in our DFT code, once with HSE06 and twice with dielectric-dependent PBE0, 6 runs (122 atoms): 435 to 657 s each on 16 vCPUs (AMD EPYC, Intel Xeon).", "melt and quench of the insulator on the channel with PET-MAD, 10 runs (294 atoms): 755 to 1,764 s each on 16 vCPUs (AMD EPYC, Intel Xeon).", "r²SCAN relaxation of the stack in our DFT code, 10 runs (390 atoms): 219 to 410 s each on 16 vCPUs (AMD EPYC, Intel Xeon)."]}